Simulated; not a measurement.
{"formula": "ScSe2", "space_group": "C2/m", "property": "electric field gradients and quadrupole couplings", "method": {"name": "r²SCAN", "program": "dft", "known_error": "In our tests on 74 crystals, 83 quadrupole couplings of various elements lay typically 10% from the measured ones, and within 25% four times in five, though small ones can be far off."}, "notes": ["The gradients are for atoms at rest. Vzz is the tensor's principal value of largest size. A coupling is the size of eQVzz/h, for the isotope's tabulated quadrupole moment Q (Stone, IAEA, INDC(NDS)-0833, 2021). A site's number counts its element's sites in the structure's order."], "caution": "The crystal's structure or ground state is in some doubt; see the notes after the results.", "values": {"sites": {"Sc": {"Vzz_1e21_V_per_m2": 1.45, "asymmetry": 0.18, "Vzz_axis": "towards a neighbouring Se", "isotope": "45Sc", "quadrupole_coupling_size_MHz": 7.73, "highest_NQR_line_MHz": 1.65}, "Se1": {"Vzz_1e21_V_per_m2": 2.73, "asymmetry": 0.43}, "Se2": {"Vzz_1e21_V_per_m2": 53.1, "asymmetry": 0.03}}}, "structure": {"cell": {"a": 14.258, "b": 3.891, "c": 5.368, "beta": 99.62}, "sites": [["Sc", "4i", 0.1761, 0, 0.2167], ["Se", "4i", 0.1872, 0, 0.7227], ["Se", "4i", 0.4589, 0, 0.7885]], "relaxed_in": "r²SCAN", "starting_structure": "a calculated one from the Alexandria database"}, "ground_state": {"method": "r²SCAN", "program": "dft", "energy_above_hull_meV_per_atom": 58, "magnetic_order": "none"}, "notes_on_the_results": {"notes": ["The remaining notes are on the crystal's structure and ground state.", "In r²SCAN, a gap as narrow as this crystal's is often half the real one, or less."]}, "run_times": {"this_property": ["r²SCAN single point with electric field gradients (6 atoms, 288 k-points): 12 s on 4 vCPUs (Intel Xeon)."]}}